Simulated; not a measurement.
{"step": "Ni(acac)2* → Ni(CH3C(O)CHC(CH2)O)(acac)* + H*", "covered_by": "Cl*, 8 in the cell, or 5.2 a nm²", "abbreviations": {"acac": "acetylacetonate, C5H7O2"}, "face": "NiSi(111)", "about": "Part of a network of reactions for the thermal atomic layer deposition of NiSi on itself. The slab was cut from the crystal at rev-vdW-DF2's lattice (a = 5.156, b = 3.364, c = 5.600 Å), and is 8.2 Å thick, with its lowest 57% of atoms held and Ni and Si outermost. In rev-vdW-DF2 it had the lowest surface energy, by only 1 to 3%, of 39 endings of 9 low-index faces that aren't polar, each in its smallest cell, at chemical potentials midway between those of the film's equilibria with its two neighbouring solids. In rev-vdW-DF2's tests of this slab with Cl, CO and an adatom, a finer k-mesh than the energies' moved an energy of adsorption by up to 0.01 eV (0.8%), a wider cell (where the site was the same) by 0.009 eV (0.7%), and more held layers by 0.03 eV (2.3%), where the percentages are of those energies' mean size.", "method": "Plane-wave PAW DFT in our DFT code. rev-vdW-DF2 made the structures and vibrations, from starts that learned potentials proposed, and r²SCAN+rVV10, optB88-vdW and RPBE are single points on those structures. optB88-vdW is close kin to rev-vdW-DF2, so their agreement shows little. RPBE has no dispersion, so it binds large fragments too weakly, to the slab and to each other. A star marks what is adsorbed. Energies are electronic, with no zero-point energy unless they say so. PET-MAD ran with D3 dispersion. The slab is Ni56Si64, with its lowest 68 atoms held, in a cell of 1.54 nm² by 27.5 Å, with a dipole correction. Its k-mesh is 2×2 shifted for structures and 3×3 shifted for energies, which are extrapolated from a Gaussian smearing of 0.2 eV. Each energy had a search for lower electronic states. rev-vdW-DF2's also tested for a magnet, and the other methods have spin only where it found one. In a bond or a structure the slab's atoms are marked (s) and the layer's (l), and z is from the slab's highest atom under the layer alone. Atoms count as bonded within 1.22 times the sum of their covalent radii plus 0.1 Å, and hollows of different stacking aren't told apart. Wavenumbers are with the slab held still, so by the reduced mass the stretch of a bond to one of its atoms is too low, by up to about half where that atom is much the lighter. The layer is held still too, so the stretch of a heavy atom's bond to one of its light atoms can be several times too low. The layer's copies are spectators, and whatever the equation names is added to them. Every structure has that same count, which stay whole on the slab but are arranged anew, and its energy is taken against the layer alone, as its own search arranged it, which needn't be the lowest way. What is added can squeeze the spectators into the rest of a small cell, which can cost more than on a wide face at this coverage. Only a metal atom that is added, bare or in a complex, may bond to spectators, and not if one of its ligands is their like. Any other bond to one counts as another species, and so as another step. Whether such a layer would form, or last at a process's temperature, isn't tested here. Each reactant and product is at its lowest found, in a cell of its own with the whole layer. But Ni(acac)2* was sought by landing the free molecule, so a lower form may lie behind a barrier. A path may pass through such a form, and the values still count from the given one.", "the_layer_alone_in_rev-vdW-DF2": {"copies_by_their_bonds": {"Cl to 1 Si": 8}}, "search": "The learned potential PET-MAD began 18 scans and 40 guesses with the bonds half made, tried tops in 160 further arrangements of the spectators, and refined the lowest. DFT tried 2 of its lowest paths, and a lower one may exist. Moves between sites, of the spectators too, are taken to be faster than the step.", "known_errors": ["Against 15 barriers of small molecules on Ru, Rh, Ir and NiAl, derived from measurements (three are those of functionals that match molecular beams, one of them RPBE), the mean absolute error was 0.41 eV (46% of the mean size) in rev-vdW-DF2, 0.50 (55%) in r²SCAN+rVV10, 0.35 (39%) in optB88-vdW and 0.16 (18%) in RPBE. On average rev-vdW-DF2 put the 7 from the gas 0.56 eV (77%) too low, the 5 splittings on the surface 0.29 eV (31%) too low and the 3 recombinations 0.28 eV (22%) too high. In rev-vdW-DF2, 29 differences between them of over 0.2 eV (0.87 on average) were 58% off, and 86% had the right sign. So rev-vdW-DF2 missed our pass mark (0.2 eV and 25%, with differences under 50% off and 85% right in sign). RPBE met it. Trends between faces are barely tested. No measured case had a halogen, a precursor or a large ligand, or was on Mo or a silicide.", "In all 26 whole reactions that were checked against tabulated enthalpies (of metal halides, carbonyls and RuO₄), all four methods put the way from the gaseous precursor to the film too far uphill, by a mean 1.6 to 1.9 eV a molecule (47% to 57% of the mean size). Their spread doesn't show this error, and how it's shared among the steps is unknown.", "That check is of clean faces. Among spectators only two values were checked, water's binding among O on Ru and CO's barrier to burning among O on Rh (with 0.44 of a layer, against the measured 0.5), and the mean absolute error was 0.18 eV (20% of the mean size) in rev-vdW-DF2, 0.33 (37%) in r²SCAN+rVV10, 0.18 (21%) in optB88-vdW and 0.27 (30%) in RPBE. These are too few for a pass.", "A lower arrangement may exist. A fragment that is no step's reactant has seldom had such a start.", "Of 161 random states and tops on covered faces, a search twice as long from another seed found one lower by over 0.1 eV for 29 (18%), by 1.12 eV at most, and only a higher one for 25. It found one for 1 of the 2 that had none.", "In 14 random cases with no spin in the narrower cells, VASP's r²SCAN+rVV10 gave the saddles' heights over their two ends within 0.008 eV of this program's on average (1.0% of their mean size), and 0.04 eV at worst."], "outcome": "The top is a saddle that was converged on DFT's forces, with a negative curvature along its mode. DFT relaxations from its two sides gave the structures before and after it. Those could stop at 0.05 eV/Å, so either may be a shelf and no true minimum.", "top_above_the_reactants_eV": {"covered": {"rev-vdW-DF2": 1.31, "r²SCAN+rVV10": 1.4, "optB88-vdW": 1.34, "RPBE": 1.44, "range": "0.13 eV, 9% of their mean size (0.09 eV without RPBE)"}, "clean": {"rev-vdW-DF2": 0.47, "r²SCAN+rVV10": 0.49, "optB88-vdW": 0.64, "RPBE": 0.74}}, "top_above_the_free_molecule_eV": {"covered": {"rev-vdW-DF2": 0.06, "r²SCAN+rVV10": -0.19, "optB88-vdW": -0.1, "RPBE": 3.13, "range": "3.32 eV, 382% of their mean size (0.25 eV without RPBE)", "signs": "differ"}, "clean": {"rev-vdW-DF2": -2.0, "r²SCAN+rVV10": -2.37, "optB88-vdW": -2.01, "RPBE": 0.74}}, "rise_of_the_top_from_the_clean_face_eV": {"rev-vdW-DF2": 2.06, "r²SCAN+rVV10": 2.18, "optB88-vdW": 1.91, "RPBE": 2.39, "range": "0.48 eV, 22% of their mean size (0.27 eV without RPBE)", "signs": "agree"}, "rates": {"about": "By transition-state theory, at kT/h over the highest in free energy of the top and the two sides, with no tunnelling, diffusion or count of equivalent paths. Where two fragments meet, a constant is per site, and is to be multiplied by both coverages. The adsorbate's atoms vibrate harmonically on a rigid slab, with imaginary modes and those under 50 cm⁻¹ raised to that, which understates the entropy of what is loosely bound. They leave out the layer's own vibrations and the entropy of its arrangements. The products apart have no energy here, so no rise to them is counted.", "°C": [200, 300, 400], "forward": {"rev-vdW-DF2_zero_point_change_to_the_top_eV": -0.19, "rev-vdW-DF2_prefactor_over_the_top_at_300_°C_per_s": "3.0e+12", "log10_rate_constant_per_s": {"rev-vdW-DF2": [0.5, 2.6, 4.1], "r²SCAN+rVV10": [-0.5, 1.8, 3.4], "optB88-vdW": [0.2, 2.3, 3.9], "RPBE": [-1.0, 1.4, 3.1], "range": [1.5, 1.2, 1.0], "range_without_RPBE": [1.0, 0.8, 0.7]}}, "from_the_gas": {"about": "Of an ideal gas that is trapped at every collision, and then either leaves or takes this step, on 15 sites a nm². It assumes a free way to where the path begins, which may be a ready hole in the layer, so the real chance may be orders of magnitude lower.", "collisions_per_site_and_s_at_10_Pa": [5000.0, 4600.0, 4200.0], "log10_chance_per_collision_if_the_way_in_is_free": {"rev-vdW-DF2": [-7.9, -8.0, -8.0], "r²SCAN+rVV10": [-5.3, -5.8, -6.1], "optB88-vdW": [-6.2, -6.6, -6.8], "RPBE": [-40.6, -35.0, -31.0], "range": [35.3, 29.2, 24.9], "range_without_RPBE": [2.6, 2.2, 1.9]}}}, "in_rev-vdW-DF2": {"apart": {"Ni(acac)2*": "C to 1 Si; O to 1 Si (×2); C to 1 Ni (×2)"}, "along_the_path": {"before": {"eV_against_the_top_on_the_structures_mesh": -1.31, "parting_C11–H12_Å": 1.1, "bonded": "C to 1 Si; O to 1 Si (×2); C to 1 Ni (×2)"}, "top": {"eV_against_the_top_on_the_structures_mesh": 0.0, "parting_C11–H12_Å": 1.82, "bonded": "C to 1 Si; O to 1 Si (×2); C to 1 Ni; H to 1 Ni"}, "after": {"eV_against_the_top_on_the_structures_mesh": -0.41, "parting_C11–H12_Å": 4.16, "bonded": "C to 1 Si; O to 1 Si (×2); C to 1 Ni; H to 1 Ni and 1 Si"}}, "at_the_top": {"bonds_to_the_slab_Å": {"C6–Si(s)": [1.95], "O7–Si(s)": [1.77], "C8–Ni(s)": [2.12], "H12–Ni(s)": [1.61], "O15–Si(s)": [1.81]}, "own_bonds_Å": {"C2–C6": 1.51, "Ni1–O7": 1.91, "C6–O7": 1.48, "C6–C8": 1.54, "C8–C10": 1.44, "C10–C11": 1.37, "Ni1–O15": 1.93, "C10–O15": 1.41, "C16–C20": 1.5, "Ni1–O21": 1.81, "C20–O21": 1.29, "C20–C22": 1.4, "C22–C24": 1.4, "C24–C25": 1.5, "Ni1–O29": 1.81, "C24–O29": 1.29}, "bader_charge_e": -1.65, "bader_charges_e": {"Ni1": 1.0, "C2": 0.04, "C6": -0.17, "O7": -1.24, "C8": -0.16, "C10": 0.39, "C11": -0.05, "O15": -1.25, "C16": 0.02, "C20": 0.71, "O21": -1.05, "C22": -0.03, "C24": 0.73, "C25": 0.02, "O29": -1.05}, "work_function_eV": {"the_layer_alone": 5.55, "with_it": 4.38}, "wavenumbers_cm-1": "519i 48 56 67 76 93 98 107 134 158 171 183 193 215 245 257 264 297 308 327 336 355 375 399 432 466 482 498 511 527 535 558 613 645 651 680 698 721 735 771 779 793 834 866 928 937 946 968 1001 1011 1013 1015 1024 1077 1107 1113 1174 1213 1260 1277 1343 1345 1356 1381 1384 1410 1417 1420 1428 1429 1440 1509 1525 1543 2923 2947 2954 3005 3012 3015 3015 3051 3055 3055 3067 3119 3186", "to_the_nearest_spectators_Å": ["H14–Cl(l) 2.36", "H3–Cl(l) 2.69", "H18–Cl(l) 2.79"], "structure_Å": "Ni1 0.00 0.00 2.42; C2 3.35 -0.08 3.01; H3 3.54 1.00 2.99; H4 2.65 -0.30 3.83; H5 4.30 -0.60 3.21; C6 2.75 -0.56 1.71; O7 1.60 0.33 1.43; C8 2.37 -2.05 1.76; H9 3.15 -2.60 2.29; C10 1.04 -2.46 2.14; C11 0.69 -3.67 2.68; H12 0.34 -4.33 1.02; H13 1.48 -4.30 3.09; H14 -0.34 -3.88 2.94; O15 0.02 -1.70 1.52; C16 0.07 3.28 4.88; H17 1.10 3.14 5.25; H18 0.11 4.04 4.08; H19 -0.57 3.62 5.69; C20 -0.42 1.98 4.29; O21 0.27 1.57 3.28; C22 -1.53 1.32 4.82; H23 -2.05 1.77 5.67; C24 -2.02 0.12 4.29; C25 -3.28 -0.49 4.84; H26 -3.42 -0.23 5.90; H27 -4.14 -0.10 4.27; H28 -3.26 -1.58 4.71; O29 -1.50 -0.52 3.31; Si(s) 3.64 -0.77 -0.01; Si(s) 1.10 0.92 -0.17; Ni(s) 2.42 -2.74 -0.23; Ni(s) 0.09 -4.22 -0.56; Si(s) 0.28 -1.88 -0.26; Cl(l) -2.52 -3.84 2.03; Cl(l) 5.98 1.45 1.96; Cl(l) -1.22 4.90 1.79"}}, "notes": ["The two faces' tops are bound in unlike ways, so their difference includes a change of path.", "In RPBE the reactant lies above the free molecule at this structure, so barriers and rates from that state mean little there."], "doubts": ["The barrier to getting through the layer from the gas has no estimate here, and may be what limits this step."], "run_times": ["a search for a fragment's layers with the learned potential PET-MAD (144 atoms): 4,273 s on 16 vCPUs (AMD EPYC).", "anneals by molecular dynamics, and relaxations with a learned potential, and not DFT (128 atoms): 38 s on one shared H100.", "relaxations with a learned potential, and not DFT (128 atoms): 1 s on one shared H100.", "rev-vdW-DF2 relaxation of a slab in our DFT code, 5 runs (128 atoms): 82 to 301 s each on 16 vCPUs (AMD EPYC, Intel Xeon).", "rev-vdW-DF2 single point on a slab in our DFT code, with a search for lower electronic states, 3 runs (128 atoms): 94 to 1,439 s each on 16 vCPUs (Intel Xeon).", "a search for a fragment's poses with the learned potential PET-MAD (149 atoms): 3,573 s on 16 vCPUs (AMD EPYC).", "a search for a step's saddles with the learned potential PET-MAD, 2 runs (149 to 157 atoms): 2,868 to 3,534 s each on 16 vCPUs (AMD EPYC, Intel Xeon).", "a search for a fragment's poses among spectators with the learned potential PET-MAD (157 atoms): 3,373 s on 16 vCPUs (Intel Xeon).", "rev-vdW-DF2 search for a saddle and its ends in our DFT code, with the learned potential PET-MAD choosing the steps (157 atoms): 1,831 s on 16 vCPUs (AMD EPYC).", "r²SCAN+rVV10 single point on a slab in our DFT code, with a search for lower electronic states, 2 runs (128 to 157 atoms): 222 to 656 s each on 16 vCPUs (AMD EPYC, Intel Xeon).", "optB88-vdW single point on a slab in our DFT code, with a search for lower electronic states, 2 runs (128 to 157 atoms): 84 to 175 s each on 16 vCPUs (AMD EPYC, Intel Xeon).", "RPBE single point on a slab in our DFT code, with a search for lower electronic states, 2 runs (128 to 157 atoms): 151 to 382 s each on 16 vCPUs (Intel Xeon).", "a run of our DFT code that needed more memory (157 atoms): 1,458 s on 16 vCPUs (Intel Xeon).", "rev-vdW-DF2 single point on a slab in our DFT code, with a search for lower electronic states (157 atoms): 321 s on 32 vCPUs (AMD EPYC).", "rev-vdW-DF2 force constants of an adsorbate by finite differences in our DFT code, 5 runs (157 atoms): 1,043 to 3,439 s each on 16 vCPUs (AMD EPYC, Intel Xeon)."]}